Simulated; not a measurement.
{"material": "amorphous SiO₂/largely crystalline HfO₂ with an oxide layer of 75% Ac and 25% Eu", "family": "dipole layers between amorphous silica and largely crystalline hafnia", "design": {"dopant": "Eu", "codopant": "Ac", "share": 75}, "added_cations_1e14_per_cm2": {"Ac": 5.44, "Eu": 1.81}, "method": "Learned potentials made this structure. NEP89 quenched the two films, and PET-MAD relaxed them, and then, with every mass set to 25 u, melted the middle of the stack at 5000 K, held it at 3200 K for 4.5 ps, cooled it to 1400 K in 9 ps and then to 100 K, and relaxed it. r²SCAN in VASP at 420 eV (PAW, Γ point, dipole correction) then relaxed it for up to 12 steps, towards 0.12 eV/Å. Atoms tagged 0 stayed where the potentials put them, and those tagged 2 moved as one body. A threshold shift is the vacuum step of a blank, which is the same stack with a layer of HfO₂, less this stack's. The learned potential is poor for open 4f shells, so it melted Y in place of Eu, and only the DFT relaxation tells the two apart. There Eu is trivalent, with its 4f electrons held in the core, so their levels are left out of the gap. Our DFT code has no PAW file of Eu, Gd or Yb with 4f in the core, so VASP calculated these cells. The undoped ones are our DFT code's.", "check_against_measurements": "This method missed its check: for six elements, differences between mean shifts were 0.32 V off, where 0.25 was allowed and predicting no change gives 0.44. That supports a large change's direction, and not its size. The other quantities are unchecked. No measured shift was compared for Ac. No measured shift was compared for Eu.", "limits": "There is no silicon channel, gate metal or fixed charge, and the layer was put at the interface by hand. The potentials have no explicit long-range electrostatics. PET-MAD's energies favour large dipoles more than r²SCAN's do, so it probably exaggerates differences between layers. The slab's free faces can set its gap. The melt's height is fixed by an assumed volume for each oxide, which the added thickness mostly repeats.", "note": "This is one small glass. Its step scatters from glass to glass by 0.6 to 1.2 V, depending on the layer, so only the mean of many is a prediction. A state's shares are of its weight inside VASP's PAW spheres, and another division would give other shares.", "zero_of_the_shifts": "The blank only adds HfO₂ to HfO₂, which should shift nothing, yet its vacuum step lies 0.26 ± 0.05 V from that of the stack with no layer, for an unknown cause. So the zero of these shifts is unsure by about that much, and those from the blank were mostly more negative than the measured ones.", "threshold_shift_of_all_cells_V": {"mean": -0.591, "standard_error": 0.068, "cells": 127, "mean_from_the_stack_with_no_layer": -0.326}, "r2SCAN": {"vacuum_step_hafnia_less_silica_eV": -0.867, "slab_gap_eV": 4.128, "highest_filled_state_shares": {"O": 0.93, "Si": 0.0, "Hf": 0.02, "Eu": 0.03, "Ac": 0.02}, "lowest_empty_state_shares": {"O": 0.21, "Si": 0.01, "Hf": 0.69, "Eu": 0.03, "Ac": 0.06}, "threshold_shift_V": -0.423, "largest_force_left_eV_per_angstrom": 0.243, "dopants": {"Ac": {"effective_coordination_number": 6.09, "oxygen_bond_angstrom": 2.561, "share_of_its_oxygens_on_Si": 0.52, "share_of_its_oxygens_on_Hf": 0.52}, "Eu": {"effective_coordination_number": 5.38, "oxygen_bond_angstrom": 2.322, "share_of_its_oxygens_on_Si": 0.42, "share_of_its_oxygens_on_Hf": 0.67}}, "Si_O_Si_bridges": 41, "oxygens_on_one_Si": 14, "O_O_bonds": 0}, "structure_from_the_learned_potentials": {"cell_angstrom": [10.5, 10.5, 30.0], "elements": "O O O Si O Si Si Si Si O O O Si O O Si O O Si O Si O O Si O Si O Si O Si O O O O O Si O O Si O Si O O O O O O Si O O O O O O O Si O Si Si Si Si O Si O O O O O Si O O O O Hf O Hf Hf O O O O O O O O O Hf Hf O O O Hf O Hf O O O O Hf O Hf O O O Hf O Hf Hf O O O O Hf Hf Hf O Hf Hf O Hf O O O Hf Hf Hf O O O Hf O Hf O O O O O O O O Hf O O O O O O O Eu O O Ac Ac O O Ac O Eu Ac Ac Ac O O O", "tags": "10100111100101111100001100001000111111010101001000010001111010110101010022122122122221112121112222212211211121221221111211112212122111212111122211111111111111111111", "positions_angstrom": [[3.792, 8.565, 10.687], [8.64, 5.703, 7.718], [1.947, 9.734, 9.354], [5.654, 4.928, 6.909], [6.681, 10.021, 9.018], [5.374, 0.43, 8.914], [2.212, 3.155, 13.641], [3.531, 9.476, 12.083], [1.551, 4.786, 9.5], [6.353, 4.644, 8.355], [8.553, 8.902, 7.6], [1.559, 2.598, 12.247], [1.719, 0.686, 8.699], [8.586, 0.754, 12.476], [9.362, 6.058, 11.631], [9.396, 10.175, 11.622], [5.012, 1.207, 10.258], [0.435, 0.128, 11.941], [2.967, 1.622, 6.13], [2.766, 3.223, 5.819], [8.082, 9.222, 9.097], [2.188, 3.916, 8.188], [8.031, 7.799, 9.924], [1.556, 1.213, 11.464], [8.873, 7.211, 5.571], [7.969, 4.474, 8.565], [9.904, 9.843, 5.559], [2.728, 4.519, 6.773], [1.5, 4.59, 13.973], [0.227, 0.651, 6.1], [0.451, 7.987, 6.941], [4.494, 1.259, 5.637], [9.092, 3.397, 12.317], [9.084, 10.156, 10.027], [0.231, 4.168, 10.299], [3.249, 8.8, 9.11], [1.424, 1.664, 9.929], [6.966, 7.077, 12.171], [8.563, 2.838, 6.177], [2.942, 0.47, 11.798], [8.208, 5.837, 6.148], [8.098, 4.351, 10.156], [2.876, 1.287, 7.724], [6.641, 2.286, 12.938], [8.455, 3.114, 7.791], [5.592, 3.574, 6.043], [3.805, 3.45, 13.349], [9.53, 8.482, 6.387], [0.432, 0.506, 7.716], [6.58, 5.996, 6.1], [1.726, 0.815, 5.438], [3.609, 9.379, 15.432], [4.114, 5.325, 7.034], [0.811, 6.047, 8.727], [7.326, 1.817, 5.762], [8.377, 7.373, 11.456], [4.591, 1.224, 15.221], [4.838, 10.16, 14.715], [6.404, 6.35, 13.529], [1.43, 6.865, 7.475], [8.258, 2.209, 13.14], [1.761, 5.754, 6.324], [9.405, 4.479, 11.159], [2.677, 5.12, 10.623], [8.563, 4.352, 5.492], [6.283, 4.774, 13.268], [5.712, 1.647, 7.876], [4.352, 9.734, 8.4], [5.797, 2.002, 6.305], [9.161, 8.639, 12.151], [2.737, 7.598, 8.105], [9.898, 2.016, 5.796], [8.079, 2.986, 22.748], [9.552, 9.985, 24.133], [3.171, 7.646, 17.448], [9.554, 2.985, 24.133], [1.715, 8.235, 23.03], [1.734, 2.106, 14.76], [0.348, 4.733, 24.501], [2.828, 6.485, 22.745], [3.185, 0.061, 18.51], [5.549, 6.487, 22.552], [8.407, 1.236, 24.562], [3.156, 4.735, 24.56], [8.077, 6.488, 22.749], [9.455, 9.449, 15.174], [10.284, 3.388, 20.287], [2.638, 8.691, 19.115], [0.348, 8.236, 24.504], [4.484, 8.471, 20.029], [5.548, 9.985, 22.552], [10.028, 9.916, 20.472], [1.376, 4.665, 20.933], [0.629, 6.48, 20.507], [0.302, 2.984, 22.545], [5.596, 1.235, 24.508], [2.83, 2.985, 22.745], [8.408, 8.237, 24.562], [4.302, 2.984, 24.135], [5.881, 10.212, 18.273], [6.966, 1.236, 23.037], [3.155, 1.236, 24.558], [3.876, 5.449, 19.493], [6.51, 1.975, 16.711], [6.967, 4.736, 23.035], [4.923, 6.879, 13.958], [5.273, 6.535, 20.378], [1.441, 1.249, 18.451], [0.299, 9.984, 22.546], [5.173, 2.784, 18.85], [0.3, 6.486, 22.546], [8.409, 4.738, 24.561], [9.166, 7.518, 15.551], [6.964, 8.237, 23.038], [1.717, 4.734, 23.03], [6.582, 1.144, 20.957], [1.453, 6.626, 16.848], [6.223, 9.807, 20.208], [9.571, 5.354, 19.855], [4.299, 9.985, 24.136], [1.829, 8.175, 20.93], [0.592, 1.366, 20.417], [1.017, 7.189, 18.669], [3.832, 4.245, 17.897], [1.716, 1.236, 23.029], [9.553, 6.486, 24.133], [8.228, 8.068, 17.183], [5.597, 4.735, 24.506], [0.881, 7.656, 15.229], [4.3, 6.484, 24.136], [5.552, 2.984, 22.551], [4.78, 1.205, 17.434], [6.258, 6.633, 18.658], [6.901, 8.037, 20.873], [3.155, 8.235, 24.558], [0.285, 1.01, 16.858], [0.348, 1.236, 24.501], [0.772, 9.79, 18.926], [6.612, 4.901, 20.882], [8.43, 2.831, 19.692], [6.577, 3.012, 20.246], [2.827, 9.986, 22.746], [8.076, 9.986, 22.749], [5.596, 8.235, 24.511], [8.609, 2.368, 14.709], [6.225, 9.655, 15.4], [2.413, 8.622, 12.873], [4.78, 9.842, 13.079], [5.836, 3.165, 14.941], [10.002, 5.898, 16.526], [2.213, 4.845, 16.812], [1.29, 10.051, 14.822], [5.199, 3.224, 11.327], [8.271, 10.032, 19.548], [7.47, 6.738, 14.73], [5.434, 7.513, 16.497], [3.043, 2.367, 17.533], [8.305, 7.066, 19.195], [8.152, 0.188, 16.841], [0.097, 3.442, 16.063], [2.803, 6.273, 12.869], [5.049, 4.689, 16.434], [9.686, 7.987, 20.621], [0.608, 3.16, 18.514]]}, "structure_after_r2SCAN": {"cell_angstrom": [10.5, 10.5, 30.0], "elements": "O O O Si O Si Si Si Si O O O Si O O Si O O Si O Si O O Si O Si O Si O Si O O O O O Si O O Si O Si O O O O O O Si O O O O O O O Si O Si Si Si Si O Si O O O O O Si O O O O Hf O Hf Hf O O O O O O O O O Hf Hf O O O Hf O Hf O O O O Hf O Hf O O O Hf O Hf Hf O O O O Hf Hf Hf O Hf Hf O Hf O O O Hf Hf Hf O O O Hf O Hf O O O O O O O O Hf O O O O O O O Eu O O Ac Ac O O Ac O Eu Ac Ac Ac O O O", "tags": "10100111100101111100001100001000111111010101001000010001111010110101010022122122122221112121112222212211211121221221111211112212122111212111122211111111111111111111", "positions_angstrom": [[3.877, 8.545, 10.551], [8.64, 5.703, 7.718], [2.008, 9.734, 9.304], [5.654, 4.928, 6.909], [6.681, 10.021, 9.018], [5.345, 0.382, 8.855], [2.128, 2.895, 13.724], [3.522, 9.332, 11.965], [1.526, 4.766, 9.502], [6.353, 4.644, 8.355], [8.553, 8.902, 7.6], [1.608, 2.544, 12.199], [1.719, 0.686, 8.699], [8.575, 0.69, 12.455], [9.311, 6.013, 11.638], [9.383, 10.114, 11.606], [4.826, 1.073, 10.173], [0.423, 0.048, 11.934], [2.967, 1.622, 6.13], [2.766, 3.223, 5.819], [8.082, 9.222, 9.097], [2.188, 3.916, 8.188], [8.021, 7.78, 9.885], [1.557, 1.125, 11.477], [8.873, 7.211, 5.571], [7.969, 4.474, 8.565], [9.904, 9.843, 5.559], [2.728, 4.519, 6.773], [1.337, 4.259, 14.163], [0.227, 0.651, 6.1], [0.451, 7.987, 6.941], [4.494, 1.259, 5.637], [9.063, 3.322, 12.267], [9.105, 10.137, 10.005], [0.202, 4.158, 10.286], [3.307, 8.804, 9.027], [1.394, 1.617, 9.947], [6.889, 7.044, 12.093], [8.563, 2.838, 6.177], [2.922, 0.352, 11.822], [8.208, 5.837, 6.148], [8.088, 4.348, 10.137], [2.876, 1.287, 7.724], [6.53, 2.162, 12.663], [8.455, 3.114, 7.791], [5.592, 3.574, 6.043], [3.708, 3.239, 13.535], [9.53, 8.482, 6.387], [0.432, 0.506, 7.716], [6.58, 5.996, 6.1], [1.726, 0.815, 5.438], [3.644, 9.071, 15.39], [4.114, 5.325, 7.034], [0.811, 6.047, 8.727], [7.326, 1.817, 5.762], [8.32, 7.329, 11.42], [4.559, 0.87, 15.041], [4.845, 9.818, 14.57], [6.266, 6.141, 13.318], [1.43, 6.865, 7.475], [8.108, 2.155, 12.982], [1.761, 5.754, 6.324], [9.365, 4.437, 11.145], [2.653, 5.031, 10.636], [8.563, 4.352, 5.492], [6.063, 4.628, 12.862], [5.712, 1.647, 7.876], [4.385, 9.689, 8.212], [5.797, 2.002, 6.305], [9.126, 8.582, 12.108], [2.737, 7.598, 8.105], [9.898, 2.016, 5.796], [7.836, 2.325, 22.535], [9.31, 9.324, 23.92], [2.974, 7.156, 17.19], [9.312, 2.324, 23.92], [1.473, 7.574, 22.817], [1.559, 1.676, 14.618], [0.106, 4.072, 24.288], [2.586, 5.824, 22.532], [3.039, -0.544, 18.396], [5.307, 5.826, 22.338], [8.165, 0.575, 24.348], [2.914, 4.074, 24.346], [7.834, 5.827, 22.536], [9.426, 8.94, 15.094], [10.103, 2.727, 20.149], [2.478, 8.081, 18.93], [0.105, 7.574, 24.291], [4.321, 7.829, 19.801], [5.306, 9.324, 22.339], [9.898, 9.233, 20.267], [1.184, 4.009, 20.769], [0.472, 5.826, 20.294], [0.059, 2.323, 22.332], [5.354, 0.574, 24.295], [2.588, 2.324, 22.532], [8.165, 7.576, 24.349], [4.06, 2.323, 23.922], [5.715, 9.585, 18.071], [6.723, 0.575, 22.824], [2.913, 0.575, 24.345], [3.684, 4.89, 19.351], [6.376, 1.45, 16.685], [6.725, 4.075, 22.822], [4.824, 6.657, 13.879], [5.14, 5.917, 20.17], [1.316, 0.639, 18.318], [0.057, 9.323, 22.333], [4.96, 2.182, 18.714], [0.057, 5.824, 22.333], [8.166, 4.077, 24.348], [9.054, 7.04, 15.35], [6.721, 7.575, 22.825], [1.475, 4.072, 22.817], [6.361, 0.488, 20.755], [1.33, 6.079, 16.638], [6.067, 9.165, 19.989], [9.455, 4.667, 19.633], [4.057, 9.324, 23.923], [1.613, 7.564, 20.74], [0.483, 0.69, 20.311], [0.914, 6.566, 18.493], [3.655, 3.652, 17.792], [1.474, 0.574, 22.816], [9.31, 5.824, 23.92], [8.001, 7.582, 16.924], [5.354, 4.073, 24.292], [0.859, 7.054, 14.916], [4.058, 5.823, 23.922], [5.309, 2.323, 22.338], [4.621, 0.626, 17.239], [6.113, 5.998, 18.464], [6.716, 7.401, 20.682], [2.912, 7.574, 24.344], [0.166, 0.48, 16.717], [0.105, 0.575, 24.288], [0.612, 9.172, 18.707], [6.407, 4.238, 20.69], [8.251, 2.176, 19.558], [6.384, 2.357, 20.064], [2.585, 9.324, 22.533], [7.834, 9.325, 22.536], [5.353, 7.574, 24.298], [8.277, 2.347, 14.59], [6.234, 9.287, 15.207], [2.379, 8.45, 12.695], [4.792, 9.567, 12.95], [5.788, 2.806, 14.863], [9.816, 5.516, 16.476], [1.972, 4.275, 16.871], [1.228, 9.646, 14.716], [4.828, 3.152, 11.274], [8.124, 9.397, 19.39], [7.384, 6.285, 14.531], [5.334, 7.161, 16.364], [2.884, 1.756, 17.374], [8.222, 6.391, 18.832], [8.048, -0.35, 16.78], [-0.082, 2.953, 16.025], [2.552, 6.075, 13.005], [4.84, 4.211, 16.375], [9.525, 7.318, 20.389], [0.456, 2.5, 18.425]]}, "run_times": ["melt and quench of 2 cells with the learned potential PET-MAD, 64 runs (164 atoms): 3,180 to 7,196 s each on 4 vCPUs (AMD EPYC).", "r²SCAN relaxation in VASP, 128 runs (164 atoms): 1,221 to 12,076 s each on 16 vCPUs (AMD EPYC, Intel Xeon).", "HSE06 single point in VASP, 4 runs (164 atoms): 1,514 to 2,201 s each on 16 vCPUs (AMD EPYC)."]}